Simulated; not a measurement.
{"formula": "Cu6Au3Ge", "space_group": "P2_1/m", "property": "Mössbauer parameters", "of": {"nucleus": "197Au"}, "method": {"name": "r²SCAN", "program": "dft", "known_error": "Those of linear gold(I) were 11 to 38% too small, and those of square-planar gold(III) up to 1.9 mm/s off, most of all where the measured one is near zero."}, "notes": ["Spin–orbit coupling is left out, which can move the gradients at and beside Au. In our tests it moved some heavy elements' by next to nothing, and Bi's in Bi₂Se₃ by over half."], "caution": "Some of these results are doubtful; see the notes after them.", "structure": {"cell": {"a": 7.148, "b": 4.411, "c": 9.411, "beta": 111.54}, "sites": [["Cu", "2e", -0.0009, 0.25, 0.3205], ["Cu", "2e", 0.1879, 0.25, 0.1315], ["Cu", "2e", 0.387, 0.25, 0.9266], ["Cu", "2e", 0.6002, 0.25, 0.7232], ["Cu", "2e", 0.7817, 0.25, 0.5381], ["Cu", "2e", 0.9936, 0.25, 0.8298], ["Au", "2e", 0.1725, 0.25, 0.6221], ["Au", "2e", 0.5829, 0.25, 0.225], ["Au", "2e", 0.7942, 0.25, 0.0207], ["Ge", "2e", 0.3786, 0.25, 0.4207]], "relaxed_in": "r²SCAN", "starting_structure": "a calculated one from the Alexandria database"}, "values": {"sites": {"Au1": {"isomer_shift_mm_per_s": null, "quadrupole_splitting_mm_per_s": 0.11}, "Au2": {"isomer_shift_mm_per_s": null, "quadrupole_splitting_mm_per_s": 0.26, "Vzz_1e21_V_per_m2": 2.32, "asymmetry": 0.58, "Vzz_axis": "at 79° to its shortest bond (to Cu)"}, "Au3": {"isomer_shift_mm_per_s": null, "quadrupole_splitting_mm_per_s": -0.37, "Vzz_1e21_V_per_m2": -3.2, "asymmetry": 0.74, "Vzz_axis": "at 84° to its shortest bond (to Cu)"}}}, "ground_state": {"method": "r²SCAN", "program": "dft", "energy_above_hull_meV_per_atom": 43, "magnetic_order": "none"}, "notes_on_the_results": {"notes": ["The parameters are for atoms at rest. Velocities are for the γ ray of 77.3 keV. The splitting has the sign of eQVzz, for the ground level's tabulated quadrupole moment Q of +547 mb (Stone, IAEA, INDC(NDS)-0833, 2021). A site's number counts its element's sites in the structure's order.", "At Au1 the isomer shift comes out as +1.85 mm/s.", "At Au1, a coarser mesh of k-points changes the quadrupole splitting by 0.04 mm/s.", "So its gradient, in 10²¹ V/m², isn't given as a value: Vzz = +0.95 at 30° to its shortest bond (to Cu) and η = 0.59.", "At Au2 the isomer shift comes out as +1.62 mm/s.", "At Au3 the isomer shift comes out as +2.29 mm/s.", "At Au3, a coarser mesh of k-points changes the quadrupole splitting by 0.02 mm/s.", "By Löwdin's projections in the DFT code, Au1's d orbitals hold 9.74 electrons, and dxy + dx²−y² − (dxz + dyz)/2 − dz² is +0.02, with z along the axis of Vzz; Au2's d orbitals hold 9.74 electrons, and dxy + dx²−y² − (dxz + dyz)/2 − dz² is +0.01, with z along the axis of Vzz; Au3's d orbitals hold 9.75 electrons, and dxy + dx²−y² − (dxz + dyz)/2 − dz² is +0.01, with z along the axis of Vzz. These counts move charge from anions to cations, so they compare only between sites with like neighbours, and to about 0.03 electron. A positive imbalance makes Vzz more positive, but uneven p orbitals, which aren't counted, often outweigh it.", "The isomer shift is against a source in Pt, from the density at the nucleus by a straight line that is fitted to the measured shifts of 12 sites. It misses those by nearly a fifth of their range, so the shift isn't given as a value."]}, "run_times": {"this_property": ["r²SCAN single point with electric field gradients (20 atoms, 700 k-points): 2.4 min on 16 vCPUs (Intel Xeon).", "r²SCAN single point with electric field gradients on a coarser k-mesh as a check (20 atoms, 324 k-points): 79 s on 16 vCPUs (Intel Xeon).", "r²SCAN single point (20 atoms, 324 k-points): 72 s on 16 vCPUs (Intel Xeon).", "Together these used 79 vCPU-minutes."]}}